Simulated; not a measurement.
{"formula": "YNi12B6", "space_group": "R-3m", "property": "dilute substitutional solute", "of": {"solute": "Al"}, "method": {"name": "r²SCAN supercell, relaxed in a fixed cell and corrected for its strain", "program": "dft", "known_error": "In pure non-magnetic metals, plain r²SCAN missed 22 measured heats of solution by 0.13 eV on average and up to 0.5, 32 changes of volume by 0.6 Å³ and up to 3.8, with transition metals' the worst, and 18 bindings with a vacancy by 0.07 eV and up to 0.2, and all three heats at saturation were 0.3 to 0.7 eV too high; no compound was checked."}, "notes": ["One atom of Al took the place of one of Ni or B or Y in a supercell of 76 atoms that repeats every 9.4 Å, and the atoms were relaxed in the fixed cell. Each of four unlike sites was calculated.", "An element's sites are numbered in the order in which the structure lists them."], "caution": "Some of these results are doubtful; see the notes after them.", "structure": {"cell": {"a": 9.417, "c": 7.316}, "sites": [["Y", "3a", 0, 0, 0], ["Ni", "18g", 0.3695, 0, 0.5], ["Ni", "18h", 0.0889, 0.9111, 0.365], ["B", "18h", 0.1451, 0.8549, 0.6199]], "relaxed_in": "r²SCAN", "starting_structure": "a calculated one from the Materials Project"}, "values": {"replaces": "Ni", "site": ["Ni", "18h", 0.0889, 0.9111, 0.365], "heat_of_solution_from_its_element_eV": -0.66, "chemical_potential_of_the_replaced_atom_for_that_heat_from_its_element_eV": -0.29, "heat_of_solution_at_saturation_eV": 0.5, "change_of_volume_Å3_per_solute_atom": 2.9}, "ground_state": {"method": "r²SCAN", "program": "dft", "energy_above_hull_meV_per_atom": 0, "magnetic_order": "none"}, "notes_on_the_results": {"notes": ["Its heat of solution on Ni2 is −0.66 eV, counted from fcc Al (space group Fm-3m), so dissolving it gives off heat. That is for the growth of the host that favours the solute most, with a chemical potential, counted from the element at 0 K, of −0.29 eV for Ni, in equilibrium with solid Ni₂B from the Materials Project and solid YNiB₄ from the Materials Project. The heat would be −0.03 eV on B, 0.17 eV on Ni1 and 1.41 eV on Y, in the growth that favours each. So those differences needn't be site preferences. The Al prefers the site of Ni2 to that of B by 1.30 eV where the host is grown poorest in Ni, the site of Ni2 to that of B by 0.34 eV where it is poorest in B, and the site of Ni2 to that of B by 0.73 eV where it is poorest in Y. At saturation the heat on Ni2 is 0.50 eV, with chemical potentials, counted from the elements at 0 K, of −1.11 eV for Al and −0.25 eV for Ni, in equilibrium with solid Ni₂₀Al₃B₆ from the Materials Project, solid YNiB₄ from the Materials Project and solid YNi₂B₂ from the Materials Project. The higher the heat at saturation, the less dissolves.", "With the Al on Ni2, relaxing moves the nearest atoms: 3 B by 0.17 Å outwards on average; 4 Ni by 0.01 Å inwards. The Al ends 0.05 Å off the site, and as nearest neighbours has 3 B at 2.24 to 2.27 Å and 9 Ni at 2.43 to 2.57 Å. By the cell's stress and the host's bulk modulus, each atom of Al would swell the crystal by 2.9 Å³, or 29% of a mean atom's volume. This state has no moments, and no run started with one on the solute.", "On B the Al would change the volume by +8.7 Å³, and has 8 Ni at 2.21 to 2.42 Å. On Ni1 it would change the volume by +4.1 Å³, and has 4 B at 2.20 Å and 7 Ni at 2.42 to 2.50 Å. On Y it would change the volume by −1.5 Å³, ends 0.87 Å off the site, and has 3 B at 2.35 to 2.76 Å and 7 Ni at 2.54 to 2.76 Å.", "No site between the atoms was calculated. Each cell was relaxed again after the Al had been pushed 0.3 Å off its place, so that no symmetry could hold it. That lowered the cell's energy by 0.35 eV for the lone Al on Y, and the results above are for that form. A lower form may still have been missed. Zero-point motion and the entropy of vibrations are left out."]}, "run_times": {"this_property": ["Choice of a supercell: 1 s on 16 vCPUs (AMD EPYC).", "r²SCAN single point, 13 runs: from 10 s (19 atoms, 800 k-points) to 6.5 min (76 atoms, 200 k-points) on 16 vCPUs, summing to 27 min.", "r²SCAN relaxation in a fixed cell, 13 runs (76 atoms, 25 k-points): from 14 s (4 steps) to 2.1 min (6 steps) on 16 vCPUs, summing to 18 min.", "Together these used 12 vCPU-hours.", "Its runs, timed or not, include those on the perfect crystal, but not any shared ones behind its elements' energies and its competing phases."]}}